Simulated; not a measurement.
{"formula": "RbPb2Br5", "space_group": "I4/mcm", "property": "the band gap in LAK, TASK, mTASK or HLE17, semilocal stand-ins for a hybrid", "method": {"name": "a meta-GGA made for gaps, starting from the crystal as relaxed in r²SCAN+rVV10", "program": "VASP 6.6.1", "settings": {"functional": "LAK"}, "run_in": "LAK", "in_general": "Each meta-GGA is self-consistent on the ground state's structure and magnetic order, without spin–orbit coupling. Against measured gaps, our mean signed errors for s–p semiconductors and for insulators over 4.5 eV were: TASK +0.1 and −0.5 eV, mTASK +0.4 and +0.5, LAK −0.2 and −2.4, HLE17 −0.3 and −1.7, and r²SCAN −0.6 and −2.5. All were low for oxides with empty d shells, and TASK averaged −0.7 in oxides and fluorides. VASP gives the levels, and our own scripts find the band edges. Any check in GPAW calls Libxc through a wrapper of our own for LAK and HLE17, and makes some of its PAW files afresh."}, "structure": {"cell": {"a": 8.394, "c": 14.41}, "sites": [["Rb", "4a", 0, 0, 0.25], ["Pb", "8h", 0.1633, 0.6633, 0], ["Br", "4c", 0, 0, 0], ["Br", "16l", 0.1549, 0.6549, 0.3629]], "relaxed_in": "r²SCAN+rVV10", "starting_structure": "a measured one from the Crystallography Open Database"}, "values": {"band_gap_in_LAK_in_eV": 3.61, "excess_of_the_least_direct_gap_over_the_band_gap_in_LAK_in_eV": 0.13}, "notes_on_the_results": {"notes": ["Band gap in LAK, by VASP, on the structure that r²SCAN+rVV10 gave: 3.61 eV, indirect, from a point near k = (0.56, 0, 0.04) to the zone-boundary point k = (0, 0, 1). The least direct gap is 3.74 eV, at the zone-boundary point k = (0, 0, 1). Here k is in the reciprocal axes of the conventional cell.", "Band gap in r²SCAN+rVV10 itself, by our DFT code in the ground state: 3.35 eV, indirect, from a point near k = (0.56, 0, 0.03) to the zone-boundary point k = (0, 0, 1)."]}, "run_times": {"this_calculation": ["VASP, LAK ground state and band-edge search (16 atoms, 16 k-points): 15 min on 16 vCPUs (AMD EPYC)."]}}